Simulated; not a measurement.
{"formula": "MgPt6Zn", "space_group": "P4/mmm", "property": "Bader charges", "method": {"name": "r²SCAN, with Bader's analysis of the density", "program": "our DFT code", "known_error": "In our tests on over 100 crystals, our DFT code's and VASP's mean charges of an element differed by 0.01 e in the median, and by about 0.3 e at most, in perchlorates, where our DFT code's match a calculation with all the electrons."}, "notes": ["Sites are numbered by element in the order of the structure's list, and are given only where an element's atoms differ by 0.05 e or more.", "A Bader charge is not an oxidation state: in a salt it's usually smaller, and in an alloy it also counts how the atoms share the space.", "Our own script averages the atoms' charges, and gives any maximum of the density on a bond between two like atoms of a non-metal or metalloid to those atoms.", "Electrons between the atoms, as in an electride, count as an atom's unless the density has a maximum there.", "The values leave out spin–orbit coupling."], "values": {"mean_charges_e": {"Mg": 1.66, "Pt": -0.41, "Zn": 0.81}, "charges_of_unlike_sites_e": {"Pt1": -0.56, "Pt2": -0.27, "Pt3": -0.41}, "mean_basin_volumes_Å3": {"Mg": 4.9, "Pt": 17.5, "Zn": 9.7}}, "structure": {"cell": {"a": 3.91, "c": 7.831}, "sites": [["Mg", "1a", 0, 0, 0], ["Pt", "1c", 0.5, 0.5, 0], ["Pt", "1d", 0.5, 0.5, 0.5], ["Pt", "4i", 0, 0.5, 0.2531], ["Zn", "1b", 0, 0, 0.5]], "relaxed_in": "r²SCAN", "starting_structure": "a calculated one from the Alexandria database"}, "ground_state": {"method": "r²SCAN", "program": "our DFT code", "energy_above_hull_meV_per_atom": 0, "magnetic_order": "none"}, "run_times": {"this_property": ["Our DFT code, r²SCAN single point with Bader charges (8 atoms, 810 k-points): 22 s on 4 vCPUs (AMD EPYC)."]}}